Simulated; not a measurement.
{"formula": "Sr3ScIrO6", "space_group": "R-3c", "property": "relaxed structure and formation energy", "method": {"name": "r²SCAN", "program": "dft", "known_error": "On oxides and halides in our tests, it missed measured formation enthalpies by 0.07 eV per atom and volumes by 1% on average. Its competing phases and elements may have used any of our builds. Put on one zero, their energies agreed within 0.13 meV per atom in nine of ten, but about one magnetic run in fifty ended in another state."}, "notes": ["A learned potential took the relaxation's first steps, and DFT finished it. No distortion of lower symmetry was looked for, except any that an order of spins or orbitals brings, so the crystal may be unstable against one.", "The values with spin–orbit coupling rest on a further run, with no atom moved. All the others leave it out.", "The hull is built from a list of measured and predicted phases of these elements, in the same method. Most of those were relaxed by a learned potential and then loosely by DFT, which in a few left the potential's cell as it was.", "In our tests the cohesive energies of 22 transition metals missed by 0.4 eV per atom on average, and a compound carries its elements' errors in proportion.", "The formation energy is relative to fcc Sr (ferromagnetic in r²SCAN, unlike the real metal; the moments lower that metal by about 8 meV per Sr atom), hcp Sc (ferromagnetic in r²SCAN, unlike the real metal; the moments lower that metal by about 40 meV per Sc atom), fcc Ir and O₂ molecules.", "Our list of phases has no other structure of this formula, so none was compared.", "In our tests on compounds of Rh, Ir, Pd, Pt or Au with oxygen or a halogen, the gap in r²SCAN was typically 30 to 50% narrower than HSE06's, which may itself be too wide.", "With spin–orbit coupling a gap in r²SCAN is usually too narrow, so it needn't be nearer the real one than the gap without."], "values": {"formation_energy_eV_per_atom": -2.786, "energy_above_hull_meV_per_atom": 0, "cohesive_energy_eV_per_atom": 5.84, "band_gap_eV": 2.82, "gap_is_direct": true, "least_direct_gap_eV": 2.82, "density_g_per_cm3": 6.58, "volume_Å3_per_atom": 13.68, "magnetic_order": "none", "formation_energy_with_spin_orbit_eV_per_atom": -2.789, "band_gap_with_spin_orbit_eV": 2.71, "least_direct_gap_with_spin_orbit_eV": 2.73, "dimensions_of_bonding": 3, "is_polar": false, "nearest_neighbours_Å": {"Ir–O": 2.08, "Sc–O": 2.15, "Sr–O": 2.47}, "neighbours": {"Sr": "8 O at 2.47 to 2.71 Å", "Sc": "6 O at 2.15 Å [ScO₆ trigonal prism]", "Ir": "6 O at 2.08 Å [IrO₆ octahedron, angles 83 to 97°]", "O": "1 Ir at 2.08 Å, 1 Sc at 2.15 Å (Ir–O–Sc 82°) and 4 Sr at 2.47 to 2.71 Å"}, "shortest_distances_of_other_pairs_Å": {"Sc–Ir": 2.79, "Sr–Ir": 3.2, "Sr–Sc": 3.57, "Sr–Sr": 3.58}, "lowest_mixture_of_other_formulas": [{"formula": "Sr2ScIrO6", "space_group": "C2/m", "share_of_atoms": 0.545, "formation_energy_eV_per_atom": -2.644, "structure_is_from": "the Materials Project"}, {"formula": "SrO", "space_group": "Fm-3m", "share_of_atoms": 0.291, "formation_energy_eV_per_atom": -2.976, "structure_is_from": "the Materials Project"}, {"formula": "SrSc2O4", "space_group": "Pnma", "share_of_atoms": 0.127, "formation_energy_eV_per_atom": -3.647, "structure_is_from": "the Materials Project"}, {"formula": "Ir", "share_of_atoms": 0.036}], "energy_above_that_mixture_meV_per_atom": -14}, "structure": {"cell": {"a": 9.674, "c": 11.141}, "sites": [["Sr", "18e", 0.3692, 0, 0.25], ["Sc", "6a", 0, 0, 0.25], ["Ir", "6b", 0, 0, 0], ["O", "36f", 0.0198, 0.1731, 0.3799]], "relaxed_in": "r²SCAN", "before_relaxation": {"source": "a guess, made by putting other elements into another crystal's structure, and relaxing or resizing it with learned potentials", "space_group": "R-3c", "cell": {"a": 9.68, "c": 11.125}, "sites": [["Sr", "18e", 0.3695, 0, 0.25], ["Sc", "6a", 0, 0, 0.25], ["Ir", "6b", 0, 0, 0], ["O", "36f", 0.0201, 0.1732, 0.3793]]}}, "notes_on_the_results": {"notes": ["Through its 8 O, Sr shares faces with 4 Sr and 2 Ir, edges with 4 Sr and 3 Sc, and corners with 4 Sr, 2 Sc and 2 Ir. Through its 6 O, Sc shares faces with 2 Ir, edges with 9 Sr, and corners with 6 Sr. Through its 6 O, Ir shares faces with 6 Sr and 2 Sc, and corners with 6 Sr.", "The relaxed crystal is itself among the listed phases, one built by analogy with a form of Sr₃ScRhO₆.", "No moments survive from a start with parallel spins.", "The band gap is direct, at Γ."]}, "run_times": {"relaxation_and_ground_state": ["The learned potential PET-MAD, first guess at the structure, which DFT may not use (22 atoms): 13 s on 4 vCPUs (AMD EPYC).", "r²SCAN single point, 3 runs (22 atoms): from 9 s (3×3×3 k-mesh) to 19 s (128 k-points) on 4 vCPUs (AMD EPYC), summing to 47 s.", "r²SCAN relaxation (22 atoms, 32 k-points, 5 steps): 15 s on 4 vCPUs (AMD EPYC).", "r²SCAN single point with band energies (22 atoms, 32 k-points, bands at 42 k-points): 13 s on 16 vCPUs (AMD EPYC).", "r²SCAN single point with band energies (22 atoms, 32 k-points, bands at 3 k-points): 12 s on 4 vCPUs (AMD EPYC).", "r²SCAN+SOC single point with band energies, 2 runs (22 atoms, 3×3×3 k-mesh): 12 s (bands at 9 k-points) and 15 s (with a search for the band edges over many further k-points) on 16 vCPUs (AMD EPYC).", "Together these used 16 vCPU-minutes."]}}